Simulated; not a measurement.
{"formula": "BaCa2Sb2", "space_group": "P-3m1", "property": "electronic permittivity and Born charges", "method": {"name": "HSE06 perturbation theory, with the ions held, on the structure from r²SCAN+rVV10", "program": "dft", "known_error": "In our tests of HSE06 on 19 crystals without moments, the electronic permittivity was typically 2% from the measured one, and at worst 35% too low."}, "notes": ["The indices and the reflectance, at normal incidence, hold well below the gap and above the vibrations, and the polarisability is by Clausius and Mossotti's relation. A single permittivity is a mean over directions, and the single index and the reflectance follow from the mean electronic permittivity. The principal indices are listed lowest first, and the birefringence is their spread.", "Tensors have x along a and y in the plane of a and b, and a Born tensor is that of the atom at its site's listed position, with a row for each direction of the field.", "The structure's stability wasn't tested in HSE06.", "The values leave out spin–orbit coupling.", "The remaining notes are on the crystal's structure and ground state.", "The gap in r²SCAN+rVV10 is typically 20 to 30% too narrow, by our tests."], "caution": "Some of these results are doubtful; see the notes after them.", "values": {"electronic_permittivity": 6.85, "refractive_index": 2.62, "principal_refractive_indices": [2.599, 2.599, 2.654], "birefringence": 0.055, "reflectance_below_the_gap": 0.2, "electronic_polarisability_Å3_per_formula_unit": 30.4, "electronic_permittivity_tensor": [[6.76, 0, 0], [0, 6.76, 0], [0, 0, 7.04]], "born_charges_e": [{"site": "Ba", "mean": 2.45, "tensor": [[2.5, 0, 0], [0, 2.5, 0], [0, 0, 2.35]]}, {"site": "Ca", "mean": 1.8, "tensor": [[1.77, 0, 0], [0, 1.77, 0], [0, 0, 1.86]]}, {"site": "Sb", "mean": -3.02, "tensor": [[-3.02, 0, 0], [0, -3.02, 0], [0, 0, -3.03]]}]}, "structure": {"cell": {"a": 5.167, "c": 8.324}, "sites": [["Ba", "1a", 0, 0, 0], ["Ca", "2d", "1/3", "2/3", 0.3628], ["Sb", "2d", "1/3", "2/3", 0.7496]], "relaxed_in": "r²SCAN+rVV10", "starting_structure": "a calculated one, made by putting other elements into a structure from the Materials Project or the Crystallography Open Database and relaxing it with the learned potential PET-OMat"}, "ground_state": {"method": "r²SCAN+rVV10", "program": "dft", "energy_above_hull_meV_per_atom": 0, "magnetic_order": "none"}, "notes_on_the_results": {"notes": ["Where the gap without exact exchange is narrow or closed, as it is here, HSE06's electronic permittivity can be far off."]}, "run_times": {"this_property": ["HSE06 single point (5 atoms, 36 k-points): 8 s on 16 vCPUs (AMD EPYC).", "HSE06 DFPT permittivity and Born charges with their ground state (5 atoms, 36 k-points, further k-points of its own for the field's response): 85 s on 16 vCPUs (AMD EPYC).", "Together these used 25 vCPU-minutes."]}}